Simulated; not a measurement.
{"formula": "Rb2AmTe3O12", "space_group": "R-3m", "property": "magnetic ground state among collinear orders", "method": {"name": "r²SCAN", "program": "dft", "known_error": "On compounds of Ce, Yb and the actinides in our tests, it told rightly whether a magnet has a net moment or is an antiferromagnet in 29 of 41, and gave moments to 30 of 43 that have no magnetic order."}, "notes": ["The moments are spins alone, and a site's is that within a sphere whose radius is about 0.4 of its atom's shortest bond.", "A label such as O2 counts that element's sites, in the structure's order.", "The values with spin–orbit coupling rest on a further run, with no atom moved and the spins started along c. All the others leave it out.", "Nearly all the compounds of Am from which the hull is built are copies of like elements' compounds, so a missing competing phase is likelier than usual.", "A partly filled 5f shell has several states in r²SCAN, and a calculation can end in one that is up to 0.1 eV per atom above the lowest, with another gap and another ranking of the magnetic orders. In our tests against measurement, r²SCAN bound trivalent americium too weakly, by about 0.8 eV for each Am atom, and tetravalent by 0.4. So it can make americium divalent where it really isn't.", "The moments on americium are the spins alone, without the orbital moment, which opposes the spin and is usually as large or larger. The real moments on americium, and their order, may be quite different, or they may vanish.", "r²SCAN puts the filled 5f levels of americium too high and the empty ones too low, so the real gap may be much wider than r²SCAN's, as it was by 1.5 to 2 eV in our tests of three dioxides.", "With spin–orbit coupling a gap in r²SCAN is usually too narrow, so it needn't be nearer the real one than the gap without."], "caution": "Some of these results are doubtful; see the notes after them.", "values": {"magnetic_order": "antiferromagnetic", "kind_of_order_is_decided_in_this_method": true, "net_moment_μB_per_formula_unit": 0.0, "site_moments_μB": {"Am": [4.55, -4.55], "O2": [0.04, -0.04]}, "with_spin_orbit": {"sizes_of_spin_moments_μB": {"Am": 4.38}}, "without_it_on_the_same_k_points": {"sizes_of_spin_moments_μB": {"Am": 4.55}}, "list_of_orders": [{"order": "the ground state's order (spins opposed in 2/3 of the Am–Am pairs at 7.26 Å and 2/3 at 7.62 Å)", "energy_meV_per_magnetic_atom": -4.0}, {"order": "spins opposed in none of the Am–Am pairs at 7.26 Å and all at 7.62 Å", "energy_meV_per_magnetic_atom": -2.4}, {"order": "spins opposed in 2/3 of the Am–Am pairs at 7.26 Å and 1/3 at 7.62 Å", "energy_meV_per_magnetic_atom": -2.0}, {"order": "parallel spins", "energy_meV_per_magnetic_atom": 0}]}, "structure": {"cell": {"a": 7.255, "c": 19.089}, "sites": [["Rb", "6c", 0, 0, 0.3846], ["Am", "3a", 0, 0, 0], ["Te", "9d", 0.5, 0, 0.5], ["O", "18h", 0.1318, 0.8682, 0.1848], ["O", "18h", 0.1378, 0.8622, 0.93]], "relaxed_in": "r²SCAN", "starting_structure": "a guess, made by putting other elements into another crystal's structure, with its cell estimated from like compounds, by learned potentials and a fit to DFT's volumes"}, "ground_state": {"method": "r²SCAN", "program": "dft", "energy_above_hull_meV_per_atom": 0}, "notes_on_the_results": {"notes": ["By their coarse meshes of k-points, the list's energies can be several meV off.", "Spins are opposed in 2/3 of the Am–Am pairs at 7.26 Å and in 2/3 at 7.62 Å. The spins form alternating (012) layers, 5.2 Å apart. With its spins parallel, the net moment is 5.00 μB per formula unit, which counts the spin outside the spheres too.", "This is the lowest state found from four collinear starts. The list's distances and energies, per Am, are from rougher runs with fewer k-points, on the structure relaxed from parallel spins. With the full k-points, and relaxed only where that promised a gain, this state lies 3.1 meV per Am below parallel spins. Relaxing this order promised next to no gain, so its structure is the one to which the parallel start relaxed.", "The ground state's band edges weren't searched for again with spin–orbit coupling, so its gap with that may be too wide."]}}